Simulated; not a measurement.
{"formula": "AgCu2RuF8", "space_group": "P-1", "property": "lattice thermal conductivity", "of": {"temperature_K": 600}, "method": {"name": "the phonons' Boltzmann equation with three-phonon, four-phonon and isotope scattering but none by spins, and wave-like tunnelling between branches, on forces from r²SCAN", "program": "The DFT code, phono3py 4.13 and FourPhonon 1.3, with our own scripts for the force constants", "known_error": "In our tests near 300 K, some in PBEsol, crystals that were too anharmonic for this method or had imaginary modes came out at 0.3 to 4 times the measured value."}, "notes": ["The crystal is taken as perfectly ordered, and any mixing of its elements on one kind of site, as in a solid solution, would usually lower the conductivity, and greatly if their masses differ widely.", "The forces are those of the ferromagnetic state that was calculated, at 0 K. Heat that the spins carry is left out, and so is their scattering of phonons. That scattering would lower the lattice's part, above all where the spins are disordered. In our test at 300 K, MnF₂, MnO and MnTe, and NiO and Fe₂O₃ with a U, came out at 0.7 to 1.4 times their measured conductivities, but Cr₂O₃ at 3.4 times.", "Wavevectors q are in the reciprocal axes of the conventional cell.", "The remaining notes are on the crystal's structure and ground state.", "r²SCAN can choose the wrong magnetic order, or give one to a crystal that really has none."], "caution": "Some of these results are doubtful; see the notes after them.", "values": {"conductivity_W_per_m_K": null}, "structure": {"cell": {"a": 4.781, "b": 4.806, "c": 6.945, "alpha": 82.88, "beta": 82.42, "gamma": 85.81}, "sites": [["Ag", "1a", 0, 0, 0], ["Cu", "2i", 0.4729, 0.4806, 0.238], ["Ru", "1b", 0, 0, 0.5], ["F", "2i", 0.2168, 0.8058, 0.7054], ["F", "2i", 0.2537, 0.838, 0.2822], ["F", "2i", 0.2511, 0.3127, 0.4687], ["F", "2i", 0.3044, 0.3493, 0.9833]], "relaxed_in": "r²SCAN", "starting_structure": "a calculated one from the Alexandria database"}, "ground_state": {"method": "r²SCAN", "program": "dft", "energy_above_hull_meV_per_atom": 51, "magnetic_order": "ferromagnetic", "kind_of_order_is_decided_in_this_method": false}, "notes_on_the_results": {"notes": ["The conductivity isn't settled, since in displacements as large as thermal motion's at 600 K the cubic forces are 31.3% of the harmonic ones, and we trust force constants of the lattice at rest only up to 30%. The fitted force constants give no imaginary phonon.", "Its phonons' widths are on average 28.4% of their frequencies, counting none as over 100%, where we trust this perturbation theory only up to 8%. Without four-phonon scattering, whose calculated rates are unsure once they are so high, the mean width would be 17.3%. The solution itself came to 0.81 W/(m K), as a mean over directions. That and the figures below may be far off, and count as no values. In our tests, crystals that were too anharmonic mostly came out at 0.4 to 0.9 times their measured conductivities, but CuI at 4 times. The force constants were fitted to the forces in 142 randomly displaced supercells, without the long-range forces of Born charges, for which the crystal's gap in r²SCAN is too narrow.", "By direction, the solution came to 0.79 W/(m K) along a, 0.82 along b and 0.74 along c, and its principal values are 0.58, 0.78 and 1.08. The lowest lies 35° from c.", "The heat capacity is 3.05 MJ/(m³ K). In displacements as large as classical thermal motion's, the cubic forces are 31% of the harmonic ones. The strongest bonds set that figure, which says little of a loosely held atom. Over all the modes, most of which carry little heat, the phonons' widths are on average 28.4% of their frequencies, and would be 17.3% without four-phonon scattering. Four-phonon collisions make 41% of the scattering of those that carry the heat.", "Half of the heat is carried by phonons below 44 cm⁻¹, and nine tenths below 248, in a spectrum that reaches 526. Half is carried by free paths of over 0.68 nm, in modes that hold 2.3% of the heat capacity. Half is carried by phonons that are faster than 1.7 km/s, and half by those that live longer than 0.43 ps. These medians follow whichever modes still carry the heat, so more scattering can raise them.", "By frequency, in steps of 50 cm⁻¹ from zero, the shares of the heat are 54, 19, 9, 5, 3, 3 and 2%, with 5% above 350. By branch, counted from the lowest at each wavevector, the first 6 carry 23, 22, 12, 5, 6 and 3%, and the other 30 together 29%.", "These are the 8 modes with the largest shares of the heat on this mesh of 693 wavevectors, each with its number of equivalent wavevectors, its frequency, speed and lifetime, and their joint share: branch 1 at q = (0, 0, 1/7), ×2, 10 cm⁻¹, 2.4 km/s, 8.5 ps, 3.0%; branch 3 at q = (0, 1/9, 0), ×2, 29 cm⁻¹, 3.8 km/s, 2.2 ps, 2.1%; branch 1 at q = (0, 1/9, 1/7), ×2, 16 cm⁻¹, 3.1 km/s, 3.6 ps, 2.1%; branch 2 at q = (1/11, 0, 0), ×2, 18 cm⁻¹, 3.1 km/s, 3.5 ps, 1.8%; branch 2 at q = (1/11, 0, 1/7), ×2, 15 cm⁻¹, 2.3 km/s, 5.7 ps, 1.7%; branch 2 at q = (0, 0, 1/7), ×2, 12 cm⁻¹, 2.0 km/s, 5.5 ps, 1.4%; branch 2 at q = (0, 1/9, 0), ×2, 23 cm⁻¹, 2.8 km/s, 2.1 ps, 1.2%; branch 3 at q = (1/11, 0, 0), ×2, 23 cm⁻¹, 3.9 km/s, 1.4 ps, 1.2%. The modes nearest Γ also stand for the longer waves that the mesh misses, so their shares, and those of the lowest frequencies, depend on the mesh. The four-phonon rates are sampled at random, so the lifetime and share of a mode that is scattered mostly that way can be far off.", "It would be 23% higher without four-phonon scattering, the same with one isotope of each element, and the same by relaxation times. Tunnelling between modes gives 72% of it, or 0.59 W/(m K), which is left out of the shares of the heat above. Our own correction for the longest sound waves, which phono3py's mesh samples poorly, gives 3% of the conductivity. In grains of 100 nm, whose walls scatter every phonon, it is 0.80 W/(m K), or 99% as much. That includes 0.59 W/(m K) of tunnelling, which was calculated again with the walls' scattering added to the modes' widths. Of the heat in those grains, tunnelling aside, half is carried below 46 cm⁻¹ and nine tenths below 253, and the lowest three branches carry 55%. With tunnelling, the conductivity within such a grain is 0.79 W/(m K) along a, 0.81 along b and 0.74 along c. Tunnelling isn't calculated again for the mean values without four-phonon scattering and with one isotope of each element, but is held at 0.59 W/(m K).", "By the fitted force constants, the lowest optical mode at Γ is 48 cm⁻¹, with 39% of its kinetic energy on Ag, 25% on F, 24% on Cu and 11% on Ru; and the lowest mode of the waves that double the cell, at q = (1/2, 1/2, 1/2), is 18 cm⁻¹, with 79% of its kinetic energy on Ag and 13% on F. Under 40 cm⁻¹ the fit can be off by tens of cm⁻¹, and can hide a weak instability. A mode can be low because its atoms are heavy, so these shares needn't show which atom is held most loosely.", "At 600 K its phonons are strongly damped. Heat then also shifts their frequencies, which is left out, and can change the value by a third or more.", "In its harmonic spectrum, by frozen waves, a mode at Γ or on the zone's boundary is too soft, beside the calculation's noise, to be sure of its frequency or that it's real.", "The remaining notes are on the crystal's structure and ground state.", "The magnetic order is undecided, since the lowest states are too close to rank with confidence.", "The gap depends on the order: in r²SCAN and on the same k-points, another state, with opposed spins and no net moment, has a gap that is 0.11 eV wider.", "Without a U, the gap in r²SCAN of a compound with moments on an open d shell can be several times too narrow.", "The ground state leaves out spin–orbit coupling, which is strong on Ru, and can change or remove the moments, and with them the order and any gap."]}, "run_times": {"this_property": ["Drawing of randomly displaced supercells: 2 s on 4 vCPUs (Intel Xeon).", "r²SCAN single point, 146 runs (spin-polarised): from 62 s (48 atoms, 24 k-points) to 6.3 min (60 atoms, 32 k-points) on 16 vCPUs (Intel Xeon), summing to 6.4 h.", "phono3py and FourPhonon, phonon Boltzmann transport with three-phonon scattering and randomly sampled four-phonon processes, after a fit of force constants to given forces (12 atoms, 693 three-phonon q-points): 7.5 min on 16 vCPUs (Intel Xeon).", "Together these used 105 vCPU-hours."]}}